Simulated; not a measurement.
{"formula": "MnFeB2", "space_group": "Pmn2_1", "property": "optical response and colour of a metal", "method": {"name": "r²SCAN", "program": "dft", "known_error": "In our tests on 21 metals, its reflectance near 633 nm missed the measured one by 4 percentage points in the median, but by 19 to 28 in copper, TiN and AuAl₂, and in an earlier test by 38 in VN."}, "notes": ["The spectrum is that of independent particles, without local fields or spin–orbit coupling. The free electrons' damping isn't calculated, but taken as 0.1 eV. The transitions between bands are smeared by 0.1 eV, and their lifetimes, which would smooth peaks and dips, are left out.", "A reflectance is a flat surface's at normal incidence, and the colour is that of its mirror reflection in daylight. They and ε are means over polarisations. The film is free-standing and has that mean ε, and the sunlight is AM1.5G. The sphere is far smaller than the wavelength, and a value for a range is a mean over photon energy.", "These are the figures of the magnetic order that is given, and can change much with that order. The plasma energy and colour can be far off if the moments are false.", "The lowest plasmon is taken as the first energy at which ε₁ rises through zero with an ε₂ under 2, or under 5 if that zero is sharp.", "The remaining notes are on the crystal's structure and ground state.", "r²SCAN puts the magnetic metals Cr, Fe and Co too low in energy beside many of their compounds, so one that has been made can seem unstable, most of all where that element is among its competing phases.", "r²SCAN can give a metal moments that are too large, or that the real one lacks, and can choose the wrong order."], "values": {"unscreened_plasma_energy_of_free_electrons_eV": 4.0, "least_unscreened_plasma_energy_over_polarisations_eV": 3.24, "polarisation_of_plasmon_and_onset": "along c", "lowest_plasmon_eV": null, "interband_onset_eV": null, "reflectance_percent": {"450 nm": 48, "550 nm": 54, "633 nm": 57, "650 nm": 58}, "permittivity_at_633_nm": {"ε1": -1.7, "ε2": 23}, "interband_ε2": {"0.5 eV": 52, "0.75 eV": 44, "1 eV": 31, "1.25 eV": 29, "1.5 eV": 30, "2 eV": 22, "3 eV": 13, "5 eV": 9.8}, "plasmonic_quality_−ε1/ε2_at_633_nm": 0.07, "colour_CIELAB": {"L*": 78, "a*": 1, "b*": 6, "C*": 6}, "sunlight_absorbed_by_an_opaque_piece_percent": 43, "daylight_through_a_10_nm_film_percent": 23, "width_of_hyperbolic_range_eV": 0.0, "absorption_of_a_small_sphere_in_water_um2_per_um3": {"400 to 700 nm": 15, "700 to 1350 nm": 4.6}, "mean_interband_ε2_from_800_to_2500_nm": 37}, "structure": {"cell": {"a": 2.935, "b": 5.494, "c": 4.088}, "sites": [["Mn", "2a", 0, 0.0756, 0], ["Fe", "2a", 0, 0.5716, 0.2569], ["B", "2a", 0, 0.2158, 0.495], ["B", "2a", 0, 0.7153, 0.7648]], "relaxed_in": "r²SCAN", "starting_structure": "a calculated one from the Open Quantum Materials Database"}, "ground_state": {"method": "r²SCAN", "program": "dft", "energy_above_hull_meV_per_atom": 22, "magnetic_order": "ferromagnetic"}, "notes_on_the_results": {"notes": ["The free electrons' plasma energy is 4.00 eV (3.5 along a, 3.2 along b and 5.0 along c). The plasmon is given for light polarised along c, where the crystal conducts best. That polarisation's ε₁ first rises through zero at 1.30 eV, but with an ε₂ of 27 that is too damped to count as a plasmon. That polarisation has no plasmon up to 24 eV.", "Up to 8 eV, the mean ε₂ of the transitions between bands has a local peak of 54 at 0.6 eV. For light polarised along c, the ε₂ of the transitions between bands is already over 1 at 0.3 eV, the lowest energy that is looked at, so no onset is given.", "At 633 nm, by axis, ε is 0.70 + 19i along a, −1.2 + 28i along b and −4.5 + 21i along c. Depending on the polarisation, it reflects 52% along a, 60% along b and 59% along c, a contrast of 7 points by the unrounded values.", "The absorption of a small sphere of it in water has no strong, clear peak between 0.5 and 5 eV, but rises to 46 μm² per μm³ by 5 eV. The sphere's plasmon needs ε₁ near −3.5 and a small ε₂.", "From 4.69 eV to 7.82 eV, ε₁ is negative for one polarisation and positive for another, and that is the widest of several such stretches. But to count as hyperbolic it has to be larger in size than ε₂ in both, and no such range is 0.05 eV wide. Within that stretch it comes nearest at 6.75 eV, where ε is 1.3 + 7.6i along a, 0.50 + 6.3i along b and −1.3 + 7.1i along c.", "The remaining notes are on the crystal's structure and ground state.", "The crystal lies 22 meV per atom above another structure of this formula, one from our own calculations in space group Amm2."]}, "run_times": {"this_property": ["r²SCAN single point with independent-particle optics (8 atoms, 1,296 k-points, 45 empty bands, spin-polarised): 4.7 min on 16 vCPUs (AMD EPYC)."]}}